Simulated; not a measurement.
{"formula": "Fe5Si", "space_group": "Cmmm", "property": "relaxed structure and formation energy", "method": {"name": "r²SCAN", "program": "dft", "known_error": "On magnetic metals in our tests, it missed measured formation enthalpies by 0.08 eV per atom and volumes by 2% on average. Its competing phases and elements may have used any of our builds. Put on one zero, their energies agreed within 0.13 meV per atom in nine of ten, but about one magnetic run in fifty ended in another state."}, "notes": ["A learned potential took the relaxation's first steps, and DFT finished it. No distortion of lower symmetry was looked for, except any that an order of spins or orbitals brings, so the crystal may be unstable against one.", "The hull is built from a list of measured and predicted phases of these elements, in the same method. Most of those were relaxed by a learned potential and then loosely by DFT, which in a few left the potential's cell as it was.", "In our tests the cohesive energies of 22 transition metals missed by 0.4 eV per atom on average, and a compound carries its elements' errors in proportion.", "The states at the Fermi level are averaged over about 0.1 eV.", "A label such as Fe1 counts that element's sites, in the structure's order.", "The formation energy is relative to ferromagnetic bcc Fe and diamond Si.", "r²SCAN puts the magnetic metals Cr, Fe and Co too low in energy beside many of their compounds, so one that has been made can seem unstable, most of all where that element is among its competing phases. In our tests, the formation energies of CoSb, Co₂P, Zr₂Co, HfCo₂, FeGe, FeSi and Cr₃Si lay about 0.1 to 0.2 eV per atom above measured ones, but those of Pt's alloys with Cr or Fe (CrPt₃, FePt, FePt₃ and Fe₃Pt) lay about as far below.", "r²SCAN can give a metal moments that are too large, or that the real one lacks, and can choose the wrong order."], "caution": "Some of these results are doubtful; see the notes after them.", "values": {"formation_energy_eV_per_atom": -0.127, "energy_above_hull_meV_per_atom": 30, "cohesive_energy_eV_per_atom": 4.79, "band_gap_eV": 0.0, "states_at_fermi_level_per_eV_per_atom": 0.56, "unenhanced_sommerfeld_coefficient_mJ_per_K2_per_mol_of_atoms": 1.31, "density_g_per_cm3": 7.36, "volume_Å3_per_atom": 11.56, "magnetic_order": "ferromagnetic", "kind_of_order_is_decided_in_this_method": true, "net_moment_μB_per_formula_unit": 12.53, "dimensions_of_bonding": 3, "is_polar": false, "nearest_neighbours_Å": {"Fe–Fe": 2.44, "Fe–Si": 2.46}, "neighbours": {"Fe1": "8 Fe (4 at 2.44 and 4 at 2.75 Å) and 4 Si at 2.47 Å", "Fe2": "2 Si at 2.46 Å and 10 Fe at 2.47 to 2.77 Å", "Fe3": "10 Fe (8 at 2.44 to 2.50 and 2 at 2.81 Å) and 2 Si at 2.73 Å", "Si": "12 Fe (4 at 2.46, 4 at 2.47 and 4 at 2.73 Å)"}, "shortest_distances_of_other_pairs_Å": {"Si–Si": 3.04}, "lowest_mixture_of_other_formulas": [{"formula": "Fe13Si2", "space_group": "C2/m", "share_of_atoms": 0.714, "formation_energy_eV_per_atom": -0.133, "structure_is_by_analogy": true}, {"formula": "Fe3Si", "space_group": "Pm-3n", "share_of_atoms": 0.286, "formation_energy_eV_per_atom": -0.217, "structure_is_from": "our own calculations"}], "energy_above_that_mixture_meV_per_atom": 30}, "structure": {"cell": {"a": 3.904, "b": 11.68, "c": 3.041}, "sites": [["Fe", "2a", 0, 0, 0], ["Fe", "4i", 0, 0.3341, 0], ["Fe", "4j", 0, 0.1637, 0.5], ["Si", "2c", 0.5, 0, 0.5]], "relaxed_in": "r²SCAN", "before_relaxation": {"source": "a calculated one from the Alexandria database", "space_group": "Cmmm", "cell": {"a": 3.932, "b": 11.854, "c": 2.855}, "sites": [["Fe", "2a", 0, 0, 0], ["Fe", "4i", 0, 0.3341, 0], ["Fe", "4j", 0, 0.1657, 0.5], ["Si", "2c", 0.5, 0, 0.5]]}}, "notes_on_the_results": {"notes": ["Another structure of this formula, one from Alexandria in space group P-3m1, lies 29 meV per atom below the crystal. That structure has a formation energy of −0.156 eV per atom and 11.4 Å³ per atom, and is listed with 6 atoms in its primitive cell. On its own mesh of k-points, that structure's gap is zero in r²SCAN.", "The Fe₃Si in the mixture lies 15 meV per atom below a measured form, which is in space group Fm-3m (COD 9015475)."]}, "run_times": {"relaxation_and_ground_state": ["The learned potential PET-OMat, first guess at the structure, which DFT may not use (6 atoms): 10 s on 4 vCPUs (AMD EPYC).", "r²SCAN single point, 13 runs (6 atoms): from 7 s (660 k-points, light settings) to 32 s (660 k-points, spin-polarised, light settings) on 4 vCPUs (AMD EPYC), summing to 3.4 min.", "r²SCAN single point, 23 runs (spin-polarised): from 6 s (12 atoms, 336 k-points, light settings) to 17 s (12 atoms, 594 k-points) on 16 vCPUs (AMD EPYC), summing to 4.0 min.", "r²SCAN relaxation, 5 runs (spin-polarised): from 6 s (6 atoms, 576 k-points, 4 steps) to 25 s (12 atoms, 288 k-points, 7 steps) on 16 vCPUs (AMD EPYC), summing to 70 s.", "r²SCAN single point with band energies (6 atoms, 1,188 k-points, bands at 472 k-points, spin-polarised): 9 s on 16 vCPUs (AMD EPYC).", "Together these used 1.7 vCPU-hours."]}}